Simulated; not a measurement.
{"formula": "Al2GeO5", "space_group": "Pnnm", "property": "relaxed structure and formation energy", "method": {"name": "r²SCAN", "program": "dft", "known_error": "On oxides and halides in our tests, it missed measured formation enthalpies by 0.07 eV per atom and volumes by 1% on average. Its competing phases and elements may have used one too. Put on one zero, their energies agreed within 0.13 meV per atom in nine of ten, but about one magnetic run in fifty ended in another state."}, "notes": ["A learned potential took the relaxation's first steps, and DFT finished it. No distortion of lower symmetry was looked for, except any that an order of spins or orbitals brings, so the crystal may be unstable against one.", "The hull is built from a list of measured and predicted phases of these elements, in the same method. Most of those were relaxed by a learned potential and then loosely by DFT, which in a few left the potential's cell as it was.", "A label such as Al1 counts that element's sites, in the structure's order.", "The formation energy is relative to fcc Al, diamond Ge and O₂ molecules.", "The gap in r²SCAN is typically 20 to 30% too narrow, by our tests."], "structure": {"cell": {"a": 7.933, "b": 8.049, "c": 5.664}, "sites": [["Al", "4e", 0, 0, 0.2431], ["Al", "4g", 0.1287, 0.3621, 0], ["Ge", "4g", 0.2461, 0.7531, 0], ["O", "4g", 0.0717, 0.1387, 0], ["O", "4g", 0.0973, 0.5969, 0], ["O", "4g", 0.4328, 0.6359, 0], ["O", "8h", 0.2281, 0.8775, 0.2511]], "relaxed_in": "r²SCAN", "before_relaxation": {"source": "a calculated one from the Alexandria database", "space_group": "Pnnm", "cell": {"a": 8.022, "b": 8.136, "c": 5.722}, "sites": [["Al", "4e", 0, 0, 0.243], ["Al", "4g", 0.1286, 0.3617, 0], ["Ge", "4g", 0.2457, 0.7525, 0], ["O", "4g", 0.0706, 0.1386, 0], ["O", "4g", 0.0967, 0.5964, 0], ["O", "4g", 0.4324, 0.6346, 0], ["O", "8h", 0.2289, 0.8769, 0.2514]]}}, "values": {"formation_energy_eV_per_atom": -2.74, "energy_above_hull_meV_per_atom": 22, "cohesive_energy_eV_per_atom": 5.9, "band_gap_eV": 4.52, "gap_is_direct": true, "least_direct_gap_eV": 4.52, "density_g_per_cm3": 3.79, "volume_Å3_per_atom": 11.3, "magnetic_order": "none", "dimensions_of_bonding": 3, "is_polar": false, "nearest_neighbours_Å": {"Ge–O": 1.72, "Al–O": 1.81}, "neighbours": {"Al1": "6 O (2 at 1.86, 2 at 1.90 and 2 at 2.06 Å) [AlO₆ octahedron, uneven bonds, angles 80 to 98°]", "Al2": "5 O at 1.81 to 1.91 Å", "Ge": "4 O (1 at 1.72, 2 at 1.75 and 1 at 1.76 Å) [GeO₄ tetrahedron, angles 101 to 112°]", "O1": "3 Al (1 at 1.85 and 2 at 1.86 Å)", "O2 and O3": "1 Ge at 1.72 to 1.76 Å and 2 Al at 1.82 to 1.91 Å", "O4": "1 Ge at 1.75 Å and 2 Al at 1.81 and 2.06 Å"}, "shortest_distances_of_other_pairs_Å": {"Al–Al": 2.75, "Al–Ge": 3.11}, "lowest_mixture_of_other_formulas": [{"formula": "Al2O3", "space_group": "R-3c", "share_of_atoms": 0.625, "formation_energy_eV_per_atom": -3.308, "structure_is_from": "the Materials Project"}, {"formula": "GeO2", "space_group": "P4_2/mnm", "share_of_atoms": 0.375, "formation_energy_eV_per_atom": -1.818, "structure_is_from": "the Materials Project"}], "energy_above_that_mixture_meV_per_atom": 10}, "notes_on_the_results": {"notes": ["Through its 6 O, Al1 shares edges with 2 Al, and corners with 4 Al (Al–O–Al 127 to 131°) and 4 Ge. Through its 5 O, Al2 shares an edge with 1 Al, and corners with 4 Al (Al–O–Al 127 to 131°) and 4 Ge. Through its 4 O, Ge shares corners with 8 Al.", "The crystal lies 22 meV per atom above another structure of this formula, one built by analogy with a form of Al₂SiO₅, in space group P-1. That structure has a formation energy of −2.762 eV per atom and 9.7 Å³ per atom, and is listed with 32 atoms in its primitive cell. On its own mesh of k-points, that structure's gap is 4.9 eV in r²SCAN.", "The relaxed crystal is itself among the listed phases, one from Alexandria.", "No moments survive from a start with parallel spins.", "The band gap is direct, at Γ."]}, "run_times": {"relaxation_and_ground_state": ["The learned potential PET-MAD, first guess at the structure, which DFT may not use (32 atoms): 15 s on 4 vCPUs (AMD EPYC).", "r²SCAN single point (32 atoms, 24 k-points, spin-polarised): 20 s on 4 vCPUs (AMD EPYC).", "r²SCAN single point (32 atoms, 120 k-points): 10 s on 16 vCPUs (AMD EPYC).", "r²SCAN relaxation (32 atoms, 24 k-points, 5 steps): 8 s on 16 vCPUs (AMD EPYC).", "r²SCAN single point with band energies (32 atoms, 24 k-points, bands at 54 k-points): 10 s on 16 vCPUs (AMD EPYC).", "r²SCAN single point with band energies (32 atoms, 24 k-points, bands at 4 k-points): 11 s on 4 vCPUs (AMD EPYC).", "Together these used 11 vCPU-minutes."]}}